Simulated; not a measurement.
{"formula": "K3SeF7", "space_group": "P4/mbm", "property": "electric field gradients and quadrupole couplings", "method": {"name": "r²SCAN", "program": "dft", "known_error": "In our tests on 74 crystals, 83 quadrupole couplings of various elements lay typically 10% from the measured ones, and within 25% four times in five, though small ones can be far off."}, "notes": ["The gradients are for atoms at rest. Vzz is the tensor's principal value of largest size. A coupling is the size of eQVzz/h, for the isotope's tabulated quadrupole moment Q (Stone, IAEA, INDC(NDS)-0833, 2021). A site's number counts its element's sites in the structure's order.", "The remaining notes are on the crystal's structure and ground state.", "The gap of a halide in r²SCAN is typically 25 to 35% too narrow, by our tests."], "values": {"sites": {"K1": {"Vzz_1e21_V_per_m2": -1.53, "asymmetry": 0.0, "Vzz_axis": "along c (towards a neighbouring F)", "isotope": "39K", "quadrupole_coupling_size_MHz": 2.23, "highest_NQR_line_MHz": 1.11}, "K2": {"Vzz_1e21_V_per_m2": 0.79, "asymmetry": 0.54, "Vzz_axis": "along c (towards a neighbouring F)", "isotope": "39K", "quadrupole_coupling_size_MHz": 1.16, "highest_NQR_line_MHz": 0.606}, "Se": {"Vzz_1e21_V_per_m2": -0.82, "asymmetry": 0.45}, "F1": {"Vzz_1e21_V_per_m2": 0.63, "asymmetry": 0.0}, "F2": {"Vzz_1e21_V_per_m2": 11.5, "asymmetry": 0.1}, "F3": {"Vzz_1e21_V_per_m2": 12.6, "asymmetry": 0.12}}}, "structure": {"cell": {"a": 7.893, "c": 5.766}, "sites": [["K", "2a", 0, 0, 0], ["K", "4h", 0.1876, 0.6876, 0.5], ["Se", "2d", 0, 0.5, 0], ["F", "2b", 0, 0, 0.5], ["F", "4g", 0.1735, 0.6735, 0], ["F", "8k", 0.3823, 0.8823, 0.2469]], "relaxed_in": "r²SCAN", "starting_structure": "a calculated one from the Alexandria database"}, "ground_state": {"method": "r²SCAN", "program": "dft", "energy_above_hull_meV_per_atom": 35, "magnetic_order": "none"}, "run_times": {"this_property": ["r²SCAN single point with electric field gradients (22 atoms, 175 k-points): 20 s on 4 vCPUs (Intel Xeon)."]}}